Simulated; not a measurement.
{"formula": "CsMgUF6", "space_group": "Imma", "property": "magnetic ground state among collinear orders", "method": {"name": "r²SCAN+U (U = 1 eV on uranium)", "program": "dft", "known_error": "On oxides and halides of Ce and uranium we have tested it on only two measured magnets, which are too few to give its error."}, "notes": ["The moments are spins alone, and a site's is that within a sphere whose radius is about 0.4 of its atom's shortest bond.", "The values with spin–orbit coupling rest on a further run, with no atom moved and the spins started along c. All the others leave it out. A small change in an actinide's spin doesn't show that the coupling matters little.", "The moments on uranium are the spins alone, without the orbital moment, which opposes the spin and is usually as large or larger. The real moments on uranium, and their order, may be quite different, or they may vanish.", "In our tests on UO₂, CeO₂ and CeF₃, the gap in r²SCAN+U was about 1 to 3 eV too narrow (against the measured gaps in Chen and Kaltsoyannis, J. Phys. Chem. C 126, 11426, 2022; Lukens et al., Chemical Science, 2023; and Itoh et al., Journal of Luminescence, 2009).", "With spin–orbit coupling a gap in r²SCAN+U is usually too narrow, so it needn't be nearer the real one than the gap without."], "caution": "Some of these results are doubtful; see the notes after them.", "values": {"magnetic_order": "antiferromagnetic", "kind_of_order_is_decided_in_this_method": true, "net_moment_μB_per_formula_unit": 0.0, "site_moments_μB": {"U": [2.5, -2.5]}, "with_spin_orbit": {"sizes_of_spin_moments_μB": {"U": 2.41}}, "without_it_on_the_same_k_points": {"sizes_of_spin_moments_μB": {"U": 2.5}}, "list_of_orders": [{"order": "the ground state's order (spins opposed in all of the U–U pairs at 4.05 Å, none at 6.35 Å and none at 7.45 Å)", "energy_meV_per_magnetic_atom": -1.6}, {"order": "spins opposed in all of the U–U pairs at 4.05 Å, half at 6.35 Å and all at 7.45 Å", "energy_meV_per_magnetic_atom": -1.6}, {"order": "spins opposed in all of the U–U pairs at 4.05 Å, all at 6.35 Å and none at 7.45 Å", "energy_meV_per_magnetic_atom": -1.3}, {"order": "spins opposed in half of the U–U pairs at 4.05 Å, half at 6.35 Å and all at 7.45 Å", "energy_meV_per_magnetic_atom": -0.9}, {"order": "parallel spins", "energy_meV_per_magnetic_atom": 0}]}, "structure": {"cell": {"a": 8.09, "b": 7.445, "c": 10.295}, "sites": [["Cs", "4e", 0, 0.25, 0.6618], ["Mg", "4a", 0, 0, 0], ["U", "4c", 0.25, 0.25, 0.25], ["F", "4e", 0, 0.25, 0.3666], ["F", "4e", 0, 0.25, 1.0664], ["F", "16j", 0.1774, -0.0168, 0.1329]], "relaxed_in": "r²SCAN+U (U = 1 eV on uranium)", "starting_structure": "a calculated one from the Alexandria database"}, "ground_state": {"method": "r²SCAN+U", "program": "dft", "energy_above_hull_meV_per_atom": 57}, "notes_on_the_results": {"notes": ["By their coarse meshes of k-points, the list's energies can be several meV off.", "The crystal's relaxation moved far from the starting structure.", "Spins are opposed in all of the U–U pairs at 4.05 Å. The spins form alternating (100) layers, 4.0 Å apart.", "This is the lowest state found from 14 collinear starts. The list's distances and energies, per U, are from rougher runs with fewer k-points, on the structure relaxed from parallel spins. With the full k-points, and relaxed only where that promised a gain, this state lies 1.3 meV per U below parallel spins. Relaxing this order promised next to no gain, so its structure is the one to which the parallel start relaxed. The list leaves out further states, from −0.8 up.", "The electrons with a U may settle in several states, and this is the lowest that a search found in this cell.", "The ground state's band edges weren't searched for again with spin–orbit coupling, so its gap with that may be too wide."]}}